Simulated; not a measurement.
{"formula": "CrB2", "space_group": "P6_3/mmc", "property": "surface energy and work function", "of": {"face": "(0 0 0 1)", "terminations": ["2 B, with Cr at 1.41 Å beneath it as cut", "Cr, with B at 1.45 Å beneath it as cut"]}, "method": {"name": "r²SCAN on a slab", "program": "dft", "known_error": "In our r²SCAN tests on four faces of Fe and Ni, work functions were 0.25 to 1.0 eV too low, and Fe's mean surface energy matched measurement; other magnets' are untested."}, "notes": ["The slab was started in the crystal's magnetic order, and no other was tried at the face.", "The surface stress is rough: in our test on one face of a metal, it went from 0.8 to 1.9 N/m with the mesh and the thickness.", "The moments are sizes, for each element's outermost atoms, however deep those lie. Each is within a sphere whose radius is about 0.4 of its atom's shortest bond, so a change in that bond at the face changes the value by that alone.", "The cut breaks 82.2 Cr–B (2.19 Å) and 13.7 Cr–Cr (2.83 Å) bonds per nm², for the two new faces together.", "The slab's two sides differ, so its energy and stress are their means, and any pair of numbers is in the order of the terminations.", "The slab is bare and stoichiometric. A learned potential (PET-OMat) chose its cut and starting positions, from which r²SCAN relaxed it, with its middle held. A reconstruction may have been missed, and no other thickness was tried.", "The remaining notes are on the crystal's structure and ground state.", "r²SCAN puts the magnetic metals Cr, Fe and Co too low in energy beside many of their compounds, so one that has been made can seem unstable, most of all where that element is among its competing phases."], "caution": "The crystal's structure or ground state is in some doubt; see the notes after the results.", "structure": {"cell": {"a": 2.904, "c": 12.737}, "sites": [["Cr", "4f", "1/3", "2/3", 0.639], ["B", "2b", 0, 0, 0.25], ["B", "2c", "1/3", "2/3", 0.25], ["B", "4f", "1/3", "2/3", 0.025]], "relaxed_in": "r²SCAN", "starting_structure": "a guess, made by putting other elements into another crystal's structure, and relaxing or resizing it with learned potentials", "slab": {"atoms": 24, "thickness_A": 12.7, "surface_cell": {"a": 2.9, "b": 5.03, "gamma": 90.0}}}, "values": {"mean_surface_energy_J_per_m2": 3.73, "work_function_eV": [6.41, 4.56], "mean_tensile_surface_stress_averaged_over_directions_N_per_m": 2.1, "outer_atoms_move_out_from_slab_middle_A": [{"B": 0.0}, {"Cr": 0.03}], "moment_within_spheres_of_topmost_atoms_μB": [{"Cr": 0.06}, {"Cr": 2.58}], "their_moment_within_spheres_in_the_crystal_μB": [{"Cr": 0.31}, {"Cr": 0.31}]}, "measured": ["Measured on CrB2 (P6/mmm): work function 3.36 eV (probably effective work function, thermionic emission).", "Measured on CrB2 (P6/mmm): work function 3.2 eV (298 K).", "Measured on CrB2 (P6/mmm): work function 3.18 eV."], "ground_state": {"method": "r²SCAN", "program": "dft", "energy_above_hull_meV_per_atom": 11, "magnetic_order": "antiferromagnetic", "kind_of_order_is_decided_in_this_method": false}, "notes_on_the_results": {"notes": ["Another cut of this face gives 3.82 J/m², as the mean of its two sides.", "The remaining notes are on the crystal's structure and ground state.", "The crystal lies 11 meV per atom above another structure of this formula, a measured one (COD 1510641) in space group P6/mmm.", "The magnetic order is undecided, since the lowest states are too close to rank with confidence. DFT often gives a metal weak moments that the real one lacks, so this one's may not be real."]}, "run_times": {"this_property": ["The learned potential PET-OMat, first guess at the structure, which DFT may not use (24 atoms): 10 s on 4 vCPUs (AMD EPYC).", "The learned potential PET-OMat, screening and relaxations of candidate slabs, 5 runs: from 49 s (at most 96 atoms, 1 face) to 5.0 min (at most 200 atoms, 7 faces) on 16 vCPUs, summing to 11 min.", "r²SCAN relaxation in a fixed cell, 4 runs (spin-polarised, cell with vacuum): from 35 s (24 atoms, 104 k-points, 5 steps) to 2.7 min (72 atoms, 39 k-points, 6 steps) on 16 vCPUs (AMD EPYC), summing to 6.1 min.", "r²SCAN single point, 7 runs (spin-polarised): from 29 s (24 atoms, 1,235 k-points) to 2.9 min (72 atoms, 76 k-points, cell with vacuum) on 16 vCPUs (AMD EPYC), summing to 8.4 min.", "Together these used 6.7 vCPU-hours.", "These runs were for 4 cuts of its faces together."]}}